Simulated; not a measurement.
{"formula": "BaAsSe3", "space_group": "Pna2_1", "property": "relaxed structure and formation energy", "method": {"name": "r²SCAN+rVV10", "program": "dft"}, "notes": ["A learned potential took the relaxation's first steps, and DFT finished it. No distortion of lower symmetry was looked for, except any that an order of spins or orbitals brings, so the crystal may be unstable against one.", "The hull is built from a list of measured and predicted phases of these elements, in the same method. Most of those were relaxed by a learned potential and then loosely by DFT, which in a few left the potential's cell as it was.", "A label such as Se1 counts that element's sites, in the structure's order.", "The formation energy is relative to bcc Ba, grey As and trigonal Se."], "caution": "Some of these results are doubtful; see the notes after them.", "structure": {"cell": {"a": 8.829, "b": 6.957, "c": 9.608}, "sites": [["Ba", "4a", 0.0899, 0.0527, 0], ["As", "4a", 0.0956, 0.5443, 0.2261], ["Se", "4a", 0.0224, 0.4355, 0.4971], ["Se", "4a", 0.1982, 0.8396, 0.2887], ["Se", "4a", 0.2059, 0.8255, 0.7147]], "relaxed_in": "r²SCAN+rVV10", "before_relaxation": {"source": "a calculated one from the Alexandria database", "space_group": "Pna2_1", "cell": {"a": 9.088, "b": 7.071, "c": 9.691}, "sites": [["Ba", "4a", 0.0912, 0.0572, 0], ["As", "4a", 0.0959, 0.544, 0.2266], ["Se", "4a", 0.0218, 0.441, 0.4981], ["Se", "4a", 0.1948, 0.8404, 0.2886], ["Se", "4a", 0.2079, 0.8263, 0.7174]]}}, "values": {"formation_energy_eV_per_atom": -1.004, "energy_above_hull_meV_per_atom": 95, "cohesive_energy_eV_per_atom": 3.68, "band_gap_eV": 0.0, "states_at_fermi_level_per_eV_per_atom": 0.23, "unenhanced_sommerfeld_coefficient_mJ_per_K2_per_mol_of_atoms": 0.53, "density_g_per_cm3": 5.05, "volume_Å3_per_atom": 29.51, "magnetic_order": "none", "dimensions_of_bonding": 3, "is_polar": true, "nearest_neighbours_Å": {"As–Se": 2.32, "Ba–Se": 3.29}, "neighbours": {"Ba": "9 Se at 3.29 to 3.70 Å", "As": "4 Se (2 at 2.32, 1 at 2.44 and 1 at 2.79 Å)", "Se1": "2 As at 2.44 and 2.79 Å (158° apart) and 3 Ba (1 at 3.52, 1 at 3.54 and 1 at 3.70 Å)", "Se2": "1 As at 2.32 Å and 3 Ba (1 at 3.29, 1 at 3.34 and 1 at 3.41 Å)", "Se3": "1 As at 2.32 Å and 3 Ba (2 at 3.33 and 1 at 3.43 Å)"}, "shortest_distances_of_other_pairs_Å": {"Ba–As": 3.83}, "lowest_mixture_of_other_formulas": [{"formula": "Ba2As2Se5", "space_group": "P2_1", "share_of_atoms": 0.9, "formation_energy_eV_per_atom": -1.222, "structure_is_from": "the Materials Project"}, {"formula": "Se", "share_of_atoms": 0.1}], "energy_above_that_mixture_meV_per_atom": 95}, "notes_on_the_results": {"notes": ["The states at the Fermi level are averaged over about 0.1 eV. Its bands overlap so little that this average may be what gives it most of them, so they and the Sommerfeld coefficient are only rough.", "Through its 9 Se, Ba shares faces with 2 Ba and 1 As, edges with 2 Ba and 3 As, and corners with 8 Ba and 3 As. Through its 4 Se, As shares a face with 1 Ba, edges with 3 Ba, and corners with 3 Ba and 2 As (As–Se–As 158°).", "Another structure of this formula, one built by analogy with a form of BaPSe₃, in space group P2_1/c, lies 85 meV per atom below the crystal. That structure has a formation energy of −1.089 eV per atom and 30.1 Å³ per atom, and is listed with 20 atoms in its primitive cell. On its own mesh of k-points, that structure's gap is 1.9 eV in r²SCAN+rVV10.", "No moments survive from a start with parallel spins.", "It has no gap, as the valence and conduction bands overlap, by at least 0.10 eV."], "on_the_method": {"known_error": "On compounds with a large volume per atom in our tests, it missed measured formation enthalpies by 0.06 eV per atom and volumes by 1.7% on average. Its competing phases and elements may have used any of our builds. Put on one zero, their energies agreed within 0.13 meV per atom in nine of ten, but about one magnetic run in fifty ended in another state."}}, "run_times": {"relaxation_and_ground_state": ["The learned potential PET-MAD, first guess at the structure, which DFT may not use (20 atoms): 15 s on 4 vCPUs (AMD EPYC).", "r²SCAN+rVV10 single point (20 atoms, 16 k-points, spin-polarised): 87 s on 4 vCPUs (Intel Xeon).", "r²SCAN+rVV10 single point, 3 runs (20 atoms): from 21 s (72 k-points, light settings) to 50 s (72 k-points, spin-polarised, light settings) on 16 vCPUs, summing to 98 s.", "r²SCAN+rVV10 relaxation (20 atoms, 72 k-points, 9 steps): 80 s on 16 vCPUs (Intel Xeon).", "r²SCAN+rVV10 single point with band energies, 3 runs (20 atoms, 72 k-points): from 34 s to 58 s (both of those: bands at 47 k-points) on 16 vCPUs, summing to 2.2 min.", "Together these used 90 vCPU-minutes."]}}